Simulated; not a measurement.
{"formula": "Mg4Zr5", "space_group": "I4/mmm", "property": "magnetic moments under pressure", "method": {"name": "r²SCAN, from cells of slightly less and more volume with the shape and atoms relaxed, at 0 K", "program": "dft", "known_error": "In our tests of r²SCAN on three strongly magnetic metals, the net moment's fall with pressure was within 12% of the measured one in two of them, but three times too small in YFe₂, and in 29 crystals whose d ln m/d ln V was 1 or more, another meta-GGA found no magnetic order in half, and typically differed by a factor of two in the rest."}, "caution": "The crystal's structure or ground state is in some doubt; see the notes after the results.", "structure": {"cell": {"a": 9.495, "c": 4.508}, "sites": [["Mg", "8i", 0.3359, 0, 0], ["Zr", "2a", 0, 0, 0], ["Zr", "8h", 0.3374, 0.3374, 0]], "relaxed_in": "r²SCAN", "starting_structure": "a calculated one from the Alexandria database"}, "values": {"log_moment_slope_with_log_volume": 2.14, "hydrostatic_bulk_modulus_GPa": 65.8}, "ground_state": {"method": "r²SCAN", "program": "dft", "energy_above_hull_meV_per_atom": 67, "magnetic_order": "antiferromagnetic"}, "notes_on_the_results": {"notes": ["With 2% less and more volume (steps of 0.02 in ln V), and the shape and atoms relaxed, in the same magnetic order, the pressure changes by +1.36 and −1.27 GPa, which is a bulk modulus of 65.8 GPa. Each 1% of volume changes a by 0.31% and c by 0.38%.", "The integral of the spin density's size, which is 0.24 μB per atom, changes by −4.31% when squeezed and by +4.25% when stretched, so d ln m/d ln V is 2.14.", "The remaining notes are on the crystal's structure and ground state.", "DFT often gives a metal weak moments that the real one lacks, so this one's may not be real."]}, "run_times": {"this_property": ["r²SCAN relaxation in a fixed cell, 7 runs (18 atoms, 216 k-points, spin-polarised): from 24 s (1 step) to 77 s (3 steps) on 16 vCPUs (Intel Xeon), summing to 6.3 min."]}}